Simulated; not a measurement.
{"what": "Decomposition of Ru(PhEt)(chd) in the gas", "formula": "RuC14H18", "abbreviations": {"PhEt": "ethylbenzene, C8H10", "chd": "1,3-cyclohexadiene, C6H8"}, "about": "The first step by which one uncharged molecule falls into two, in the gas, which competes with atomic layer deposition. Routes of several steps, chains of radicals, reactions between molecules and those on surfaces weren't searched, and any of them can be far faster. The molecule is a precursor, a co-reactant or a possible by-product of a cycle that deposits a conductor, and may never have been made. Formulas show which atoms are joined, and no multiple bonds.", "method": {"program": "The DFT code, in Gaussian basis sets, with all electrons and scalar relativity (X2C), but for the values that are marked as in plane waves.", "search": "The learned potential OrbMol-v2 searched each species' shapes, conformers and spins. It also ranked the breaking of every bond outside a ring, and the usual eliminations, in which an atom or group moves through a ring of up to six to another that then leaves. It sought the saddles of up to six with low products. DFT followed the loss of each ligand from a metal, and what the potential found likeliest of the rest. Retro-ene steps, those that break two bonds of a ring, and most within one alkyl group weren't searched.", "structures": "The lowest few forms of each low spin, and the saddles, were relaxed in PBE0-D3(BJ), which also gave the harmonic vibrations. That used x2c-TZVPPall on C and H, and the energies' basis on other atoms.", "energies": "Single points on those structures, each with a search for lower electronic states, in x2c-TZVPPall (quadruple zeta from K on) with added diffuse functions, and with no counterpoise correction. Open shells are unrestricted, and so is a singlet where that lowers it. Each species has the spin that is lowest in ωB97M-V, which is the main method, and a saddle has the molecule's. ωB97M(2) is a double hybrid, which can fail badly for a partly filled d shell.", "CCSD(T)": "On restricted Hartree–Fock orbitals, in x2c-TZVPPall, plus MP2's change on going to x2c-QZVPPall with added diffuse functions. Hf to Hg instead have cc-pwCVTZ-PP and cc-pwCVQZ-PP, with core potentials. The valence is correlated, with any shells just under it. It isn't extrapolated to a complete basis.", "plane_waves": "Four functionals that are used on metals' surfaces are shown for comparison, and enter no rate. They are PAW single points on the same structures and spins, with 10 Å or more between periodic images, and cutoffs centred on 510 or 570 eV. RPBE has no dispersion, and optB88-vdW is close kin to rev-vdW-DF2, so their agreement shows little.", "thermal_terms": "An ideal gas of rigid rotors with unscaled harmonic vibrations, in one conformer. The entropy of modes under about 100 cm⁻¹ is damped by Grimme's formula. All the methods share these terms, and the spin–orbit shift.", "charges_and_bond_orders": "Intrinsic charges come from the DFT code's own form of intrinsic atomic orbitals, and bond orders are Wiberg–Mayer indices in similar orbitals.", "rates": "A channel with a saddle has transition-state theory's rate, with no tunnelling. One without is a rough ceiling, as no path was calculated: the equilibrium constant, times the rate at which its products would rejoin at every collision of hard spheres 5 Å across. That ceiling and kT/h cap every channel. A barrier to rejoining, a change of spin or the need to line up can make the real rate lower by powers of ten. Each is then slowed to 100 Pa of N2 by Lindemann and Hinshelwood's formula, with strong collisions and harmonic states. They're forward rates alone, and an error of 10 kJ/mol changes one 8-fold at 300 °C. The shared entropies' error can be tenfold too, and isn't in the spread."}, "check_against_measurements": "On 25 measured binding enthalpies of neutral ligands (mostly CO on transition metals, and amines and ethers on group 13), ωB97M-V is off by a mean of 13 kJ/mol (12%), and misses the marks that were set beforehand. Those had too few cases like this molecule's fastest channel to check it. Against 5 measured rates of silanes' and aluminium alkyls' eliminations at high pressure, the rates were off by a mean factor of 18.1 in ωB97M-V, 19.8 in PBE0-D3(BJ) and 86.0 in r²SCAN-D4. As free-energy barriers, in ωB97M-V, 8 differences between them of over 0.2 eV (0.68 on average) were 29% off, and 100% had the right sign. So ωB97M-V missed our pass mark (tenfold, with differences under 50% off and 85% right in sign). No transition metal's rate was checked, nor the slowing at low pressure.", "searched": {"starts_of_the_molecule": 42, "channels_ranked_by_the_learned_potential": 12, "saddles_sought": 0, "saddles_that_it_found": 0}, "doubts": ["A cyclic diene can pass its hydrogens to the metal and on to another ligand, or lose them as H2, in several steps, which the total lacks.", "Some of these results are doubtful; see the notes after them."], "channels": [{"reaction": "Ru(PhEt)(chd) → Ru(chd) + PhEt", "how": "a ligand leaves the metal", "products_less_the_molecule": {"enthalpy_at_298_K_kJ_per_mol": {"ωB97M-V": 306.7, "PBE0-D3(BJ)": 304.5, "r²SCAN-D4": 311.9, "ωB97M(2)": 362.1, "CCSD(T)": 339.4}, "agreement": "They agree on its sign, and span 58 kJ/mol, or 19% of ωB97M-V's.", "the_same_in_plane_waves": {"rev-vdW-DF2": 308.1, "r²SCAN+rVV10": 323.1, "optB88-vdW": 295.7, "RPBE": 222.5}, "spin–orbit_shift_within_those_kJ_per_mol (self-consistent two-component PBE0's)": -0.4, "PBE0-D3(BJ)_entropy_at_298_K_and_1_bar_J_per_mol_K": 202}, "ceiling_on_the_forward_rate_at_300_°C": {"log10_per_s_in_100_Pa_of_N2": {"ωB97M-V": -7.7, "PBE0-D3(BJ)": -7.5, "r²SCAN-D4": -8.2, "ωB97M(2)": -12.7, "CCSD(T)": -10.7}, "in_ωB97M-V": {"at_high_pressure": {"log10_per_s": -7.7, "Arrhenius_energy_kJ_per_mol": 304, "log10_of_the_prefactor_per_s": 20.0}, "log10_of_the_share_of_10_Pa_of_this_reactant_that_this_step_alone_would_split_at_equilibrium": -6.7}}}, {"reaction": "Ru(PhEt)(chd) → Ru(PhEt) + chd", "how": "a ligand leaves the metal", "products_less_the_molecule": {"enthalpy_at_298_K_kJ_per_mol": {"ωB97M-V": 336.6, "PBE0-D3(BJ)": 346.3, "r²SCAN-D4": 360.6, "ωB97M(2)": 402.4, "CCSD(T)": 379.4}, "agreement": "They agree on its sign, and span 66 kJ/mol, or 20% of ωB97M-V's.", "the_same_in_plane_waves": {"rev-vdW-DF2": 373.2, "r²SCAN+rVV10": 369.9, "optB88-vdW": 359.3, "RPBE": 287.4}, "spin–orbit_shift_within_those_kJ_per_mol (self-consistent two-component PBE0's)": -0.5, "PBE0-D3(BJ)_entropy_at_298_K_and_1_bar_J_per_mol_K": 216}, "spin": "Reaching the products' lowest spins needs a change of spin, whose crossing wasn't calculated.", "ceiling_on_the_forward_rate_at_300_°C": {"log10_per_s_in_100_Pa_of_N2": {"ωB97M-V": -9.6, "PBE0-D3(BJ)": -10.5, "r²SCAN-D4": -11.8, "ωB97M(2)": -15.6, "CCSD(T)": -13.5}, "in_ωB97M-V": {"at_high_pressure": {"log10_per_s": -9.6, "Arrhenius_energy_kJ_per_mol": 335, "log10_of_the_prefactor_per_s": 21.0}, "log10_of_the_share_of_10_Pa_of_this_reactant_that_this_step_alone_would_split_at_equilibrium": -7.6}}}], "these_channels_together": {"conditions": "10 Pa of the vapour in 100 Pa of N2. In ωB97M-V at 300 °C the fastest is Ru(PhEt)(chd) → Ru(chd) + PhEt, which has only a ceiling. It's for single molecules, with no oligomer counted.", "fastest_of_them_at_300_°C": "the same in every method", "log10_of_the_ceiling_on_the_forward_rate_per_s": {"100 °C": {"ωB97M-V": -22.6, "PBE0-D3(BJ)": -22.3, "r²SCAN-D4": -23.3, "ωB97M(2)": -30.4, "CCSD(T)": -27.2}, "200 °C": {"ωB97M-V": -13.6, "PBE0-D3(BJ)": -13.3, "r²SCAN-D4": -14.1, "ωB97M(2)": -19.7, "CCSD(T)": -17.2}, "300 °C": {"ωB97M-V": -7.7, "PBE0-D3(BJ)": -7.5, "r²SCAN-D4": -8.2, "ωB97M(2)": -12.7, "CCSD(T)": -10.7}, "400 °C": {"ωB97M-V": -3.6, "PBE0-D3(BJ)": -3.4, "r²SCAN-D4": -4.0, "ωB97M(2)": -7.9, "CCSD(T)": -6.1}}, "spread_across_methods_in_powers_of_ten": {"100 °C": 8.1, "200 °C": 6.4, "300 °C": 5.2, "400 °C": 4.5}, "°C_at_which_the_ceiling_on_the_forward_rate_reaches_0.01_per_s": {"ωB97M-V": 450, "PBE0-D3(BJ)": 445, "r²SCAN-D4": 460, "ωB97M(2)": 580, "CCSD(T)": 525}, "°C_at_which_Ru(PhEt)(chd) → Ru(chd) + PhEt_alone_would_split_1%_of_10_Pa_of_its_reactant_at_equilibrium": {"ωB97M-V": 590, "PBE0-D3(BJ)": 585, "r²SCAN-D4": 605, "ωB97M(2)": 745, "CCSD(T)": 685}}, "species": [{"species": "Ru(PhEt)(chd)", "spin_in_ωB97M-V": "singlet", "spins_relaxed_in_DFT": ["singlet"], "in_PBE0-D3(BJ)": {"ligands": [{"ligand": "PhEt", "count": 1, "distances_Å": {"Ru–C": [2.195, 2.199, 2.199, 2.214, 2.219, 2.228]}, "summed_bond_order": 1.82, "intrinsic_charge_e": -0.17}, {"ligand": "chd", "count": 1, "distances_Å": {"Ru–C": [2.116, 2.12, 2.148, 2.151]}, "summed_bond_order": 1.96, "intrinsic_charge_e": -0.41}], "centre's_charge_e": {"intrinsic": 0.58, "Bader": 0.61}, "dipole_moment_D": 1.95, "highest_filled_level_eV": -5.35, "orbital_gap_eV": 5.1, "zero_point_energy_kJ_per_mol": 745.6, "entropy_at_298_K_J_per_mol_K": 482, "atoms_Å": "Ru 0.000 0.000 0.000; C -0.851 -3.551 -1.488; H -1.418 -3.351 -2.399; H -1.409 -3.145 -0.645; H -0.796 -4.635 -1.374; C 0.543 -2.954 -1.545; H 1.127 -3.307 -0.691; H 1.064 -3.320 -2.437; C 0.606 -1.452 -1.557; C 1.767 -0.810 -1.069; H 2.569 -1.411 -0.660; C 1.853 0.600 -1.021; H 2.730 1.075 -0.601; C 0.804 1.388 -1.547; H 0.856 2.467 -1.510; C -0.355 0.752 -2.031; H -1.196 1.351 -2.357; C -0.464 -0.659 -2.046; H -1.371 -1.123 -2.404; C 0.178 -0.249 2.094; H 1.148 -0.347 2.566; C -0.399 1.018 1.817; H 0.109 1.942 2.063; C -1.611 0.948 1.063; H -1.976 1.893 0.667; C -2.694 -0.036 1.441; H -3.280 0.352 2.283; H -3.390 -0.133 0.604; C -2.075 -1.391 1.783; H -2.296 -1.672 2.821; H -2.507 -2.177 1.159; C -0.578 -1.346 1.571; H -0.084 -2.315 1.599"}}, {"species": "Ru(chd)", "spin_in_ωB97M-V": "singlet", "spins_relaxed_in_DFT": ["singlet", "triplet"], "in_PBE0-D3(BJ)": {"ligands": [{"ligand": "chd", "count": 1, "distances_Å": {"Ru–C": [2.034, 2.034, 2.064, 2.065]}, "summed_bond_order": 2.76, "intrinsic_charge_e": -0.24}], "centre's_charge_e": {"intrinsic": 0.24, "Bader": 0.33}, "atoms_Å": "Ru 0.000 0.000 0.000; C 1.580 1.257 0.241; H 2.229 1.222 1.110; C 0.351 1.988 0.255; H 0.025 2.533 1.135; C -0.449 1.791 -0.921; H -1.472 2.165 -0.868; C 0.182 1.859 -2.294; H -0.515 1.438 -3.023; H 0.335 2.905 -2.589; C 1.505 1.081 -2.309; H 1.465 0.278 -3.051; H 2.341 1.726 -2.605; C 1.771 0.475 -0.949; H 2.591 -0.242 -0.919"}}, {"species": "PhEt", "spin_in_ωB97M-V": "singlet", "in_PBE0-D3(BJ)": {"bond_lengths_Å": {"C–H": [1.08, 1.09], "C–C": [1.39, 1.5, 1.52]}, "atoms_Å": "C 0.000 0.000 0.000; H 0.181 -0.827 0.689; H 0.218 0.933 0.523; H -1.062 -0.009 -0.252; C 0.856 -0.142 -1.254; H 1.914 -0.106 -0.979; H 0.676 0.709 -1.917; C 0.576 -1.418 -1.992; C -0.412 -1.474 -2.971; H -0.956 -0.571 -3.228; C -0.705 -2.662 -3.622; H -1.475 -2.683 -4.385; C -0.012 -3.820 -3.303; H -0.237 -4.748 -3.813; C 0.976 -3.778 -2.331; H 1.528 -4.676 -2.079; C 1.265 -2.587 -1.684; H 2.042 -2.560 -0.927"}}, {"species": "Ru(PhEt)", "spin_in_ωB97M-V": "triplet", "spins_relaxed_in_DFT": ["singlet", "triplet", "quintet"], "other_low_spins'_electronic_energies_over_it_kJ_per_mol": {"broken-symmetry singlet": {"ωB97M-V": 30.1, "PBE0-D3(BJ)": 33.8, "r²SCAN-D4": 32.5, "ωB97M(2)": 28.7}}, "in_PBE0-D3(BJ)": {"ligands": [{"ligand": "PhEt", "count": 1, "distances_Å": {"Ru–C": [2.215, 2.215, 2.223, 2.227, 2.227, 2.24]}, "summed_bond_order": 2.14, "intrinsic_charge_e": -0.39}], "centre's_charge_e": {"intrinsic": 0.39, "Bader": 0.34}, "atoms_Å": "Ru 0.000 0.000 0.000; C 1.141 0.531 -4.531; H 2.195 0.750 -4.350; H 1.063 -0.528 -4.785; H 0.817 1.111 -5.397; C 0.299 0.858 -3.302; H 0.371 1.925 -3.078; H -0.754 0.652 -3.511; C 0.727 0.070 -2.099; C 0.180 -1.218 -1.842; H -0.598 -1.603 -2.490; C 0.638 -1.998 -0.749; H 0.207 -2.974 -0.564; C 1.659 -1.501 0.099; H 2.009 -2.094 0.933; C 2.211 -0.219 -0.145; H 2.987 0.168 0.503; C 1.750 0.557 -1.239; H 2.178 1.535 -1.424"}}, {"species": "chd", "spin_in_ωB97M-V": "singlet", "in_PBE0-D3(BJ)": {"bond_lengths_Å": {"C–H": [1.08, 1.09, 1.1], "C–C": [1.33, 1.46, 1.5, 1.52]}, "atoms_Å": "C 0.000 0.000 0.000; H 0.050 1.006 0.400; C -1.059 -0.330 -0.946; H -1.884 0.361 -1.071; C -0.996 -1.452 -1.667; H -1.762 -1.681 -2.400; C 0.181 -2.370 -1.533; H -0.088 -3.392 -1.805; H 0.949 -2.053 -2.254; C 0.758 -2.335 -0.123; H 0.102 -2.897 0.558; H 1.725 -2.841 -0.098; C 0.875 -0.931 0.388; H 1.640 -0.699 1.121"}}], "relaxed_again_in_plane_waves": {"method": "From the same search, relaxed in rev-vdW-DF2 with the spin held, and with vibrations by finite differences. Its entropy is harmonic, at 1 bar, with softer modes raised to 50 cm⁻¹.", "species": [{"species": "Ru(PhEt)(chd)", "in_rev-vdW-DF2": {"spin": "singlet", "entropy_at_298_K_J_per_mol_K": 494, "wavenumbers_cm⁻¹_(imaginary_as_negative)": "6 56 89 109 130 164 228 234 245 322 340 348 378 395 407 424 449 484 514 533 564 611 624 630 748 762 784 787 809 818 831 842 843 866 880 887 912 915 963 978 981 995 996 1010 1012 1047 1061 1067 1090 1119 1122 1130 1160 1171 1218 1241 1248 1272 1294 1306 1324 1361 1377 1380 1395 1406 1411 1422 1435 1437 1447 1452 1459 1480 1495 2881 2897 2911 2940 2951 2958 2961 3006 3012 3014 3024 3057 3071 3071 3080 3084 3098 3114"}}]}, "notes_on_the_results": {"doubts": ["ωB97M-V's energy of Ru(PhEt)(chd) → Ru(chd) + PhEt is 33 kJ/mol below CCSD(T)'s 346 (both electronic), so the main value is unsure.", "The energy of Ru(PhEt)(chd) → Ru(chd) + PhEt by ωB97M(2) lies 50 kJ/mol outside the other functionals' 311 to 319 (all electronic). Either side may be wrong.", "ωB97M-V's energy of Ru(PhEt)(chd) → Ru(PhEt) + chd is 43 kJ/mol below CCSD(T)'s 386 (both electronic), so the main value is unsure.", "The energy of Ru(PhEt)(chd) → Ru(PhEt) + chd by ωB97M(2) lies 42 kJ/mol outside the other functionals' 343 to 367 (all electronic). Either side may be wrong."]}, "run_times": ["search over shapes, conformers and spins, with the learned potential OrbMol-v2 (33 atoms): 173 s on 16 vCPUs (Intel Xeon).", "rev-vdW-DF2 relaxations and vibrations in plane waves, in the DFT code (33 atoms): 1,930 s on 16 vCPUs (AMD EPYC).", "single points in four functionals in plane waves, in the DFT code, 2 runs (33 atoms): 103 to 133 s each on 16 vCPUs (AMD EPYC).", "PBE0-D3(BJ) relaxations and vibrations, in the DFT code (33 atoms): 439 s on 16 vCPUs (AMD EPYC).", "single points in four functionals, with PBE0's charges and bond orders, in the DFT code (33 atoms): 286 s on 16 vCPUs (AMD EPYC).", "survey of the ways to fall apart, with the learned potential OrbMol-v2 (33 atoms): 88 s on 16 vCPUs (AMD EPYC).", "PBE0 single points without and with spin–orbit coupling, in the DFT code (33 atoms): 19 s on 16 vCPUs (AMD EPYC).", "CCSD(T) in a triple-zeta basis, and MP2 in a quadruple-zeta one, in the DFT code, 2 runs (19 to 33 atoms): 137 to 141 s each on one H200.", "search over shapes, conformers and spins, with the learned potential OrbMol-v2, 4 runs (14 to 19 atoms): 22 to 144 s each on 4 vCPUs (AMD EPYC, Intel Xeon).", "PBE0-D3(BJ) relaxations and vibrations, in the DFT code, 3 runs (15 to 19 atoms): 37 to 2,071 s each on 8 vCPUs (AMD EPYC).", "single points in four functionals, with PBE0's charges and bond orders, in the DFT code, 4 runs (15 to 19 atoms): 42 to 963 s each on 8 vCPUs (AMD EPYC).", "PBE0 single points without and with spin–orbit coupling, in the DFT code, 3 runs (14 to 18 atoms): 6 to 47 s each on 4 vCPUs (AMD EPYC).", "CCSD(T) in a triple-zeta basis, and MP2 in a quadruple-zeta one, in the DFT code, 3 runs (14 to 18 atoms): 28 to 255 s each on 16 vCPUs (AMD EPYC).", "single points in four functionals in plane waves, in the DFT code, 4 runs (14 to 19 atoms): 107 to 208 s each on 8 vCPUs (AMD EPYC).", "PBE0 single points without and with spin–orbit coupling, in the DFT code (19 atoms): 190 s on 8 vCPUs (AMD EPYC).", "PBE0-D3(BJ) relaxations and vibrations, in the DFT code (14 atoms): 45 s on 4 vCPUs (AMD EPYC).", "single points in four functionals, with PBE0's charges and bond orders, in the DFT code (14 atoms): 57 s on 4 vCPUs (AMD EPYC)."]}